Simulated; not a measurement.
{"property": "XPS core-level shifts at a defect", "host": "wurtzite GaN", "formula": "GaN", "space_group": "P6_3mc", "defect": "Al on a site of Ga next to F on a site of N", "symbol": "Al_Ga–F_N(+2)", "charge": 2, "series": ["Core-level shifts of F in wurtzite GaN", "Core-level shifts of Al in wurtzite GaN", "Core-level shifts of the host's atoms around a guest on a site of Ga next to F on a site of N in wurtzite GaN"], "method": "Every value is calculated by DFT, and not measured, in the plane-wave PAW program VASP 6.6.1. The cell has 156 sites, on a lattice from r²SCAN in our DFT code, with one mean-value k-point, a cutoff of 410 eV, a finer grid for the density than usual and the PAW files Al_GW, F, Ga_d_GW and N. The start is the lowest state of this charge in an earlier search of many sites, shapes and spins, in r²SCAN and HSE06. Its relaxation is in the meta-GGA r²SCAN, as a closed shell. That state's bonds, charges and core levels are used to choose at most three atoms, within 5.5 Å of the defect. On that structure, r²SCAN, the screened hybrid HSE06 and the GGA PBEsol give each one's binding energy as the difference of two total energies (ΔSCF), without and with a whole core hole. Its electron leaves the cell, the valence electrons relax, and the atoms and the other core electrons are held. The hole has no spin, and there is no spin–orbit coupling. Such an energy holds a constant of the PAW file, so only its shift is given, from a reference in the same supercell. Our own code aligns each cell with the perfect one by its far atoms' core levels, and takes out the potential of a charged defect's images, as Kumagai and Oba's point charges (Phys. Rev. B 89, 195205) in the crystal's calculated static permittivity. Bader charges are from critic2, with the smooth valence density summed in the whole density's basins, so they can differ from all-electron ones. The warm-ups start from neutral atoms' density, which in a charged cell draws a harmless warning from VASP's mixer (BRMIX).", "definitions": "A positive shift is to a higher binding energy. It's that between two peaks of one sample, with one Fermi level, in the limit of few defects. A defect that moves the Fermi level also moves all the peaks together, which isn't counted. A charged defect's own potential is counted, with no screening by free carriers or by a nearby defect of the other sign. The initial-state part is from the Kohn–Sham core level in the ground state, and the screening part is the rest, which is negative where the electrons screen the hole better than at the reference. The final state is the one that an SCF with a closed shell reached, and there are no satellites, widths or intensities. Few atoms lie beside a dilute defect, so a shift doesn't show that its peak could be seen. A small v is a vacancy.", "lab_check": "This method missed its lab check, whose mark was a mean miss of 25%. On 36 shifts of a host's atom with one or two known bonds changed, r²SCAN's mean miss was 0.63 eV, or 56% of the measured shifts' mean size (59% in HSE06 and 52% in PBEsol). Of the 34 that were measured at 0.3 eV or more, it gave 33 the right sign and 1 almost no shift, but it gave the smaller shift of Si–H in silicon the wrong sign. All are lines of O, C, Si, Ge or As, so no metal's line was checked, and none was measured at a lone defect in a bulk crystal. They are of the same bond at a surface, at an interface or in a film, where its strain, screening and charge differ. Our shift was too large in 13 of the 14 where our defect was charged (mostly O–H), and too small in 15 of the 22 where it was neutral. On 6 shifts between two forms of a guest, mostly in heavily doped or implanted samples, r²SCAN's mean miss was 2.55 eV (89%), with every sign right. Most of that miss is from two shifts in SiO₂ between forms of opposite charge, which it made about 2.5 times too large.", "known_error": "In our tests in r²SCAN, a cell about twice as large moved 35 shifts at 16 charged defects by a mean 0.02 eV (1.5% of their mean size) and at most 0.08, and 12 shifts at 6 neutral ones by a mean 0.04 eV (6%) and at most 0.15, at a deep defect in silicon. A cutoff of 600 eV with harder PAW files for the light elements moved 20 shifts by a mean 0.01 eV (0.7%). Like atoms' core levels in the perfect cells differ by up to 0.04 eV, and mostly by under 0.01, so a shift of under 0.1 eV means little. Searching 61 defects again, with three times the random moves, found a lower state at 7 of their 183 stable charges (4%).", "notes": ["In our tests on a few gas molecules, the frozen core of this PAW file for Al put two Al 2p shifts a mean 0.15 eV (12%) off all-electron ΔSCF's in PySCF."], "lines": [{"line": "F 1s", "atom": "F1", "which": "the defect's own F", "neighbours_in_r²SCAN": "1 Al at 1.88 Å and 3 Ga at 2.31 to 2.41 Å", "Bader_charge_in_r²SCAN_e": -0.89, "against": "the line of F_N(+2) in the same crystal", "shift_eV": {"r²SCAN": 0.45, "HSE06": 0.44, "PBEsol": 0.43}, "agreement_between_methods": "The three methods agree on the sign. They span 0.02 eV, or 5% of their mean size.", "parts_in_r²SCAN_eV": {"initial_state": 0.12, "screening": 0.33}, "alignment_and_images_included_in_r²SCAN_eV": -0.02, "reference_sites_in_r²SCAN": [{"neighbours": "4 Ga at 2.19 to 2.28 Å", "Bader_charge_e": -0.83}]}, {"line": "Al 2p", "atom": "Al2", "which": "the defect's own Al", "neighbours_in_r²SCAN": "3 N at 1.85 to 1.86 Å and 1 F at 1.88 Å", "Bader_charge_in_r²SCAN_e": 2.43, "against": "the line of Al_Ga(0) in the same crystal", "shift_eV": {"r²SCAN": 1.53, "HSE06": 1.57, "PBEsol": 1.47}, "agreement_between_methods": "The three methods agree on the sign. They span 0.10 eV, or 7% of their mean size.", "parts_in_r²SCAN_eV": {"initial_state": 1.4, "screening": 0.13}, "alignment_and_images_included_in_r²SCAN_eV": 0.64, "reference_sites_in_r²SCAN": [{"neighbours": "4 N at 1.89 to 1.90 Å", "Bader_charge_e": 2.41}]}, {"line": "N 1s", "atom": "N3", "which": "the N whose bonds the defect changes most, or one of several such, which is on or near a site of its own, 1.8 Å from the nearest part of the defect", "neighbours_in_r²SCAN": "1 Al at 1.85 Å and 3 Ga at 1.96 to 1.98 Å", "Bader_charge_in_r²SCAN_e": -1.83, "against": "the line of N in the perfect crystal", "shift_eV": {"r²SCAN": 0.73, "HSE06": 0.74, "PBEsol": 0.69}, "agreement_between_methods": "The three methods agree on the sign. They span 0.05 eV, or 7% of their mean size.", "parts_in_r²SCAN_eV": {"initial_state": 0.58, "screening": 0.15}, "alignment_and_images_included_in_r²SCAN_eV": 0.62, "reference_sites_in_r²SCAN": [{"neighbours": "4 Ga at 1.95 Å", "Bader_charge_e": -1.61}]}], "structure_in_r²SCAN": {"shape": "One F lies on a 4-fold site of N, with 1 Al at 1.88 Å, 3 Ga at 2.31 to 2.41 Å and 3 N at 2.94 to 2.97 Å. One Al lies on a 4-fold site of Ga, with 3 N at 1.85 to 1.86 Å and 1 F at 1.88 Å. Those two atoms are 1.88 Å apart.", "largest_force_eV_per_Å": 0.03, "triplet_above_the_closed_shell_at_this_structure_and_k_point_eV": 3.01, "nearest_and_most_shifted_atoms": {"columns": "atom, x, y and z (Å from the defect's middle), Bader charge (e), and initial-state shift (eV; Al 2p, F 1s, Ga 2p and N 1s) from its own site in the perfect crystal, or for one of the defect's own atoms from its reference", "rows": ["F1 0.002 0.890 -0.298 -0.89 +0.12", "Al2 -0.001 -0.890 0.298 +2.43 +1.40", "N3 -1.555 -1.633 -0.372 -1.83 +0.58", "N4 1.552 -1.633 -0.371 -1.82 +0.58", "N5 0.000 -0.740 2.147 -1.82 +0.59", "Ga6 1.834 2.146 0.351 +1.59 +1.61", "Ga7 -1.837 2.147 0.351 +1.59 +1.61", "Ga8 0.000 1.087 -2.695 +1.59 +1.57", "Ga9 -1.595 -3.510 0.254 +1.62 +0.61", "Ga10 1.598 -3.510 0.253 +1.62 +0.60", "Ga11 -1.595 -1.663 2.847 +1.62 +0.60", "Ga12 1.594 -1.664 2.849 +1.62 +0.60", "Ga13 0.000 1.080 2.839 +1.63 +0.80", "N14 -0.001 -0.767 -2.986 -1.60 +0.92", "Ga15 1.602 -1.673 -2.332 +1.63 +0.67", "Ga16 -1.605 -1.672 -2.333 +1.63 +0.67", "N17 1.595 2.016 2.218 -1.60 +0.97", "N18 -1.595 2.016 2.217 -1.60 +0.97", "N19 1.607 2.022 -2.976 -1.60 +0.96", "N20 1.582 3.854 -0.394 -1.60 +0.99", "N21 -1.581 3.855 -0.394 -1.60 +0.99"]}, "references": {"Al_Ga(0)": "One Al lies on a 4-fold site of Ga, with 4 N at 1.89 to 1.90 Å.", "F_N(+2)": "One F lies on a 4-fold site of N, with 4 Ga at 2.19 to 2.28 Å."}, "primitive_cell_Å": ["3.1839 0.0000 0.0000", "-1.5920 2.7574 0.0000", "0.0000 0.0000 5.1846"], "supercell_matrix": [[3, -1, 1], [-2, -3, 2], [1, -2, -2]], "nearest_image_Å": 12.6}, "run_times": ["r²SCAN relaxation in VASP, with core levels and a triplet's single point, 3 runs (156 atoms): 1,129 to 1,281 s each on 16 vCPUs (AMD EPYC).", "r²SCAN relaxation of the perfect cell in VASP, with core levels (156 atoms): 701 s on 16 vCPUs (AMD EPYC).", "r²SCAN single point in VASP, and its Bader charges in critic2, 4 runs (156 atoms): 471 to 791 s each on 16 vCPUs (AMD EPYC).", "r²SCAN single points without a core hole and with each, in VASP, from a semilocal warm-up, 4 runs (156 atoms): 733 to 2,050 s each on 16 vCPUs (AMD EPYC).", "HSE06 single point without a core hole, in VASP, from a semilocal warm-up, 4 runs (156 atoms): 2,171 to 3,532 s each on 16 vCPUs (AMD EPYC).", "HSE06 single point with a core hole, in VASP, from a semilocal warm-up, 6 runs (156 atoms): 1,786 to 3,754 s each on 16 vCPUs (AMD EPYC, Intel Xeon).", "PBEsol single points without a core hole and with each, in VASP, from a semilocal warm-up, 4 runs (156 atoms): 486 to 1,018 s each on 16 vCPUs (AMD EPYC).", "PBEsol single point without a core hole, in VASP, from a semilocal warm-up (156 atoms): 181 s on 16 vCPUs (Intel Xeon)."]}